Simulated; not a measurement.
{"formula": "Ba3Ti2VO8", "space_group": "P-3m1", "property": "altermagnetism and spin splitting", "method": {"name": "r²SCAN+U (U = 1.4 eV on Ti and 1 eV on V)", "program": "dft", "known_error": "Its classing of a given order agreed with a second analysis for all 137 antiferromagnets in our tests, so it is as sure as the calculated order and structure."}, "notes": ["These values belong to the calculated collinear order, which may well not be the real one, and another order would have others.", "The remaining notes are on the crystal's structure and ground state.", "In our tests on oxides, the gap in r²SCAN with a U missed measured ones by 0.5 eV on average, and was about as often too wide as too narrow.", "r²SCAN+U can choose the wrong magnetic order, or give one to a crystal that really has none."], "caution": "The crystal's structure or ground state is in some doubt; see the notes after the results.", "structure": {"cell": {"a": 5.8, "c": 7.472}, "sites": [["Ba", "1a", 0, 0, 0], ["Ba", "2d", "1/3", "2/3", 0.3502], ["Ti", "2d", "1/3", "2/3", 0.7807], ["V", "1b", 0, 0, 0.5], ["O", "2d", "1/3", "2/3", 0.0187], ["O", "6i", 0.1666, 0.8334, 0.6811]], "relaxed_in": "r²SCAN+U (U = 1.4 eV on Ti and 1 eV on V)", "starting_structure": "a calculated one from the Alexandria database"}, "values": {"is_altermagnet": false, "largest_spin_moment_within_a_sphere_μB": 2.18}, "ground_state": {"method": "r²SCAN+U", "program": "dft", "energy_above_hull_meV_per_atom": 26, "magnetic_order": "antiferromagnetic"}, "notes_on_the_results": {"notes": ["In the calculated order, spins are opposed in 2/3 of the V–V pairs at 5.80 Å and in all at 7.47 Å. The real crystal's pattern can be another.", "It isn't an altermagnet, since a translation takes one spin's atoms to the other's, which makes the two spins' bands the same at every k-point. None of the orders that were searched is one.", "The remaining notes are on the crystal's structure and ground state.", "The lowest calculated mixture of competing phases rests on the fitted energy of V, with which that metal's compounds are usually off by 0.1 eV for each of its atoms, and seldom by over 0.3. Alloys and other metal-rich compounds of V are left out in r²SCAN+U, and one of them might lower the mixture."]}}